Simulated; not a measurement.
{"formula": "Ba2ScTaS6", "space_group": "R-3m", "property": "spin–orbit splittings at the band edges", "method": {"name": "r²SCAN with spin–orbit coupling", "program": "dft", "known_error": "In our tests on 11 semiconductors with no atom heavier than tellurium, r²SCAN's split-off energies were typically 5% under the measured ones (in Carrier and Wei, arXiv:cond-mat/0403409), while its gaps are usually too narrow, and its spin splittings have had only one test against measurement (Sakano et al., arXiv:1205.3005)."}, "notes": ["The bands, and so the gap, were made self-consistent with spin–orbit coupling, with no atom moved.", "The crystal has an inversion, which with time reversal keeps every level twofold, so no band's spins are split."], "caution": "The crystal's structure or ground state is in some doubt; see the notes after the results.", "structure": {"cell": {"a": 6.947, "c": 35.265}, "sites": [["Ba", "6c", 0, 0, 0.1275], ["Ba", "6c", 0, 0, 0.292], ["Sc", "6c", 0, 0, 0.4127], ["Ta", "3a", 0, 0, 0], ["Ta", "3b", 0, 0, 0.5], ["S", "18h", 0.1629, 0.8371, 0.0398], ["S", "18h", 0.165, 0.835, 0.4591]], "relaxed_in": "r²SCAN", "starting_structure": "a calculated one from the Alexandria database"}, "values": {"r²SCAN_gap_without_the_coupling_eV": 0.44, "r²SCAN_gap_with_the_coupling_eV": 0.43, "valence_top_at": "Γ", "conduction_bottom_at": "Γ", "valence_spin_splitting_meV": 0, "valence_spin_splitting_coefficient_α_eV_Å": 0, "conduction_spin_splitting_meV": 0, "conduction_spin_splitting_coefficient_α_eV_Å": 0}, "ground_state": {"method": "r²SCAN", "program": "dft", "energy_above_hull_meV_per_atom": 39, "magnetic_order": "none"}, "notes_on_the_results": {"notes": ["Without the coupling, neither edge is a threefold level that lies clear of the other bands, so no split-off energy is given.", "The remaining notes are on the crystal's structure and ground state.", "In r²SCAN, a gap as narrow as this crystal's is often half the real one, or less."]}, "run_times": {"this_property": ["r²SCAN+SOC single point with band energies (20 atoms, 32 k-points, with a search for the band edges over many further k-points): 18 s on 16 vCPUs (AMD EPYC)."]}}